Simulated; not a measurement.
{"formula": "La2Au6Sn", "space_group": "P-3m1", "property": "optical response and colour of a metal", "method": {"name": "r²SCAN", "program": "dft", "known_error": "In our tests on 21 metals, its reflectance near 633 nm missed the measured one by 4 percentage points in the median, but by 19 to 28 in copper, TiN and AuAl₂, and in an earlier test by 38 in VN."}, "notes": ["The spectrum is that of independent particles, without local fields or spin–orbit coupling. The free electrons' damping isn't calculated, but taken as 0.1 eV. The transitions between bands are smeared by 0.1 eV, and their lifetimes, which would smooth peaks and dips, are left out.", "A reflectance is a flat surface's at normal incidence, and the colour is that of its mirror reflection in daylight. They and ε are means over polarisations. The film is free-standing and has that mean ε, and the sunlight is AM1.5G. The sphere is far smaller than the wavelength, and a value for a range is a mean over photon energy.", "r²SCAN puts the filled d bands of Au too high, so any transitions from them begin too low, in a true metal by some tenths of an eV. r²SCAN misplaces the f levels of La, so the transitions from or to them are unreliable.", "The lowest plasmon is taken as the first energy at which ε₁ rises through zero with an ε₂ under 2, or under 5 if that zero is sharp. The strongest peak of energy loss can lie far higher. Over 8 eV ε₁ often grazes zero, so the plasmon can be many eV wide, and another zero could have counted. Its energy hasn't been tested against measurement."], "values": {"unscreened_plasma_energy_of_free_electrons_eV": 3.89, "least_unscreened_plasma_energy_over_polarisations_eV": 3.17, "polarisation_of_plasmon_and_onset": "across c", "lowest_plasmon_eV": 10.92, "interband_onset_eV": null, "reflectance_percent": {"450 nm": 53, "550 nm": 61, "633 nm": 61, "650 nm": 61}, "permittivity_at_633_nm": {"ε1": -6.4, "ε2": 18}, "interband_ε2": {"0.5 eV": 105, "0.75 eV": 68, "1 eV": 43, "1.25 eV": 29, "1.5 eV": 22, "2 eV": 18, "3 eV": 7.7, "5 eV": 7.8}, "plasmonic_quality_−ε1/ε2_at_633_nm": 0.35, "colour_CIELAB": {"L*": 82, "a*": -2, "b*": 6, "C*": 6}, "sunlight_absorbed_by_an_opaque_piece_percent": 36, "daylight_through_a_10_nm_film_percent": 27, "width_of_hyperbolic_range_eV": 0.0, "absorption_of_a_small_sphere_in_water_um2_per_um3": {"400 to 700 nm": 23, "700 to 1350 nm": 4.9}, "mean_interband_ε2_from_800_to_2500_nm": 50}, "structure": {"cell": {"a": 6.473, "c": 5.62}, "sites": [["La", "2d", "1/3", "2/3", 0.1686], ["Au", "6i", 0.187, 0.813, 0.6737], ["Sn", "1a", 0, 0, 0]], "relaxed_in": "r²SCAN", "starting_structure": "a calculated one from the Alexandria database"}, "ground_state": {"method": "r²SCAN", "program": "dft", "energy_above_hull_meV_per_atom": 33, "magnetic_order": "none"}, "notes_on_the_results": {"notes": ["The free electrons' plasma energy is 3.89 eV (4.2 across c and 3.2 along c). The plasmon is given for light polarised across c, where the crystal conducts best. That polarisation's ε₁ first rises through zero at 3.42 eV, but with an ε₂ of 7.5 that is too damped to count as a plasmon. The lowest zero that is sharp, or has little loss, is the plasmon at 10.92 eV.", "Up to 8 eV, the mean ε₂ of the transitions between bands has a local peak of 9.4 at 4.2 eV. For light polarised across c, the ε₂ of the transitions between bands is already over 1 at 0.3 eV, the lowest energy that is looked at, so no onset is given. A clear window, in which it stays under 1 just above the plasmon, is looked for only where the plasmon lies under 5 eV.", "At 633 nm, depending on the polarisation, it reflects 59% across c and 63% along c, a contrast of 4 points.", "Between 0.5 and 5 eV, a small sphere of it in water absorbs with its most prominent peak at 3.16 eV, where its cross-section for each volume is 46 μm² per μm³ and ε is −2.5 + 6.7i for the polarisation that absorbs most. By 5 eV that cross-section has risen further, to 64. The sphere's plasmon needs ε₁ near −3.5 and a small ε₂.", "From 3.85 eV to 4.63 eV, ε₁ is negative for one polarisation and positive for another, and that is the widest of several such stretches. But to count as hyperbolic it has to be larger in size than ε₂ in both, and no such range is 0.05 eV wide. Within that stretch it comes nearest at 4.31 eV, where ε is −1.6 + 8.4i across c and 2.2 + 11i along c."]}, "run_times": {"this_property": ["r²SCAN single point with independent-particle optics (9 atoms, 384 k-points, 159 bands, k·p interpolation between the k-points): 1.9 min on 4 vCPUs (AMD EPYC)."]}}